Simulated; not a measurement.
{"formula": "Rb2Cu2PuS4", "space_group": "C2/m", "property": "orbital make-up of the electronic states", "method": {"name": "r²SCAN, with Löwdin's projections of the states", "program": "our DFT code", "known_error": "In our tests on 61 crystals, our DFT code and VASP agreed within 0.05 eV on a centre and 1 point on a share nine times in ten, but another choice of orbitals often changes a share by 10 to 60% of itself, and typically moves a centre by 0.1 eV, or by 0.3 for an early metal's d and 0.7 for a metal's p."}, "notes": ["Our DFT code projects the states on free atoms' orbitals, made orthogonal by Löwdin's method, and our own script averages over energy, so counts and shares are approximate.", "A shell's centre is the mean energy of the middle 80% of its filled states, over all its element's atoms, and its marks are the means around their 10% and 90% points. Its count includes its share of the bonds, so a formally empty shell has one too.", "Energies are from the valence-band top, and states are counted down to −12 eV, or −17 for Rb 4p, Pu 6d and S 3p. A shell may have gaps between its marks, so its centre is a mean and needn't be a level. Weight in a distant band can pull a mark far out, and the centre too.", "In reality the 5f states of Pu are much changed by spin–orbit coupling and by correlation, which are left out, so their figures are only a rough guide.", "The shares of the highest filled and the lowest empty state are means over any states that are degenerate with them. Those within 0.3 eV can differ, since a flatter band nearby can outweigh that state.", "The rest of the states lies in shells that aren't named, such as most elements' outer s, or in no orbital, as between the atoms. Most metals' empty p shells aren't projected on, so their neighbours' counts and shares take in part of that weight.", "The d shell of Pu is wide enough to take in part of the neighbours' states, so its weight in the filled states can be too high.", "These states are calculated without spin–orbit coupling, which would split Rb 4p.", "The remaining notes are on the crystal's structure and ground state.", "A partly filled 5f shell has several states in r²SCAN, and a calculation can end in one that is up to 0.1 eV per atom above the lowest, with another gap and another ranking of the magnetic orders.", "r²SCAN puts the filled 5f levels of plutonium too high and the empty ones too low, so the real gap may be much wider than r²SCAN's.", "The ground state's band edges weren't searched for again with spin–orbit coupling, so its gap with that may be too wide. The ground state's two gaps alone don't show whether spin–orbit coupling has inverted the bands.", "With spin–orbit coupling a gap in r²SCAN is usually too narrow, unless the bands are inverted, so it needn't be nearer the real one than the gap without.", "r²SCAN can choose the wrong magnetic order, or give one to a crystal that really has none."], "caution": "The crystal's structure or ground state is in some doubt; see the notes after the results.", "structure": {"cell": {"a": 14.458, "b": 3.993, "c": 7.775, "beta": 109.19}, "sites": [["Rb", "4i", 0.1368, 0, 0.5611], ["Cu", "4i", 0.3199, 0, 0.0171], ["Pu", "2a", 0, 0, 0], ["S", "4i", 0.1974, 0, 0.1598], ["S", "4i", 0.4774, 0, 0.2231]], "relaxed_in": "r²SCAN", "starting_structure": "a calculated one from the Alexandria database"}, "values": {"filled_shells": {"Rb 4p": {"electrons_per_atom": 6.0, "centre_eV": -11.46, "lower_mark_eV": -11.9, "upper_mark_eV": -11.3}, "Cu 3d": {"electrons_per_atom": 9.7, "centre_eV": -1.97, "lower_mark_eV": -3.6, "upper_mark_eV": -0.7}, "Pu 6d": {"electrons_per_atom": 2.4, "centre_eV": null, "lower_mark_eV": null, "upper_mark_eV": -1.3}, "Pu 5f": {"electrons_per_atom": 5.1, "centre_eV": -1.43, "lower_mark_eV": -2.8, "upper_mark_eV": -0.5}, "S 3p": {"electrons_per_atom": 4.8, "centre_eV": -3.05, "lower_mark_eV": -4.6, "upper_mark_eV": -0.8}}, "shares_within_0.3_eV_of_the_valence_band_top_percent": {"Cu 3d": 42, "S 3p": 36, "Pu 5f": 17, "Pu 6d": 2, "the rest": 3}, "shares_within_0.3_eV_of_the_conduction_band_bottom_percent": {"Pu 5f": 74, "S 3p": 16, "Cu 3d": 6, "Pu 6d": 1, "the rest": 3}, "shares_of_the_highest_filled_state_percent": {"Cu 3d": 49, "S 3p": 43, "Pu 6d": 6, "the rest": 1}, "shares_of_the_lowest_empty_state_percent": {"Pu 5f": 79, "S 3p": 13, "Cu 3d": 5, "the rest": 2}}, "ground_state": {"method": "r²SCAN", "program": "our DFT code", "energy_above_hull_meV_per_atom": 0, "magnetic_order": "antiferromagnetic", "kind_of_order_is_decided_in_this_method": false}, "notes_on_the_results": {"notes": ["Part of Pu 6d lies far down, among the s bands, which pull its lower mark down to −13.0 eV, and can pull its centre too, which comes out at −5.19 eV, so neither is given as a value.", "The highest energy at which Rb 4p holds most of the states is −11.16 eV, and the next band begins 5.70 eV above that.", "The remaining notes are on the crystal's structure and ground state.", "The ground state's moments on plutonium are the spins alone, without the orbital moments that spin–orbit coupling brings. The real moments on plutonium, and their order, may be quite different, or they may vanish.", "The magnetic order is undecided, since the lowest states are too close to rank with confidence.", "The gap depends on the order: in r²SCAN and on the same k-points, another state, with a net moment of 4.0 μB per formula unit, has a gap that is 0.11 eV narrower."]}, "run_times": {"this_property": ["Our DFT code, r²SCAN single point with density of states (36 atoms, 48 k-points, 280-point k-mesh for the density of states, spin-polarised): 14 min on 16 vCPUs (Intel Xeon)."]}}